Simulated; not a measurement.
{"material": "amorphous Bi₆₈Ti₃₂ oxide", "family": "optical oxide films and glasses", "design": {"base": "Bi", "second": "Ti", "second_percent": 32, "third": null, "third_percent": 0, "fourth": null, "fourth_percent": 0}, "nominal_atomic_percent": {"Bi": 25.56, "O": 62.41, "Ti": 12.03}, "method": "One cell of this glass, which learned potentials quenched from the melt and DFT then relaxed. One cell's values scatter about the glass's. Springs kept the hot anions from pairing. So fast a quench leaves more disorder than a real glass has, and the composition may really crystallise or unmix. VASP then calculated the cells in r²SCAN+rVV10 at one k-point, without spin. A cell counts as relaxed if no force is over 0.15 eV/Å. A learned potential proposes how the ions follow a strain or a field, and directions in which it slides are pinned. That can leave one cell's modulus a fifth too high. The moduli are Voigt's averages, an upper bound. Neighbours are counted within 1.32 times the cation's usual distance to its three nearest anions, and their means are over the cations. The mean bond length averages each kind of bond's median. The formation energy is from the elements' crystals and molecules, whose runs had their own cutoff and k-meshes, with no correction. The electrons' responses are plain r²SCAN's. The spectrum is of independent electrons on a finer mesh, with the empty bands raised by HSE06's shift. Tauc's line is fitted where α is 30,000 to 200,000 per cm, and no gap is given where it ends well below the cells' lowest transitions. The index is at 633 nm, from ε∞ in a finite field, with that spectrum's dispersion.", "check_against_measurements": {"summary": "Against measurements on dense films and bulk glasses of oxides and oxynitrides, this method's mean error, and its root-mean-square error in a change, were: density 1% low and 5% (45 cases); Young's modulus 18% low and 21% (29 cases); index 1% high and 3% (34 cases); dielectric constant κ 3% low and 37% (76 cases); Tauc gap 13% low and 23% (31 cases, and 1 with no value). Over amorphous materials of all sorts, they were 1% high and 2% for 50 bond lengths, and 1% high and 13% for 53 coordination numbers. No formation energy or thermal conductivity was compared.", "properties": {"density": {"bar": "met", "least_change_taken_as_resolved": "12%"}, "Young's modulus": {"bar": "missed, with an error in a change of 21% (23% among films), against a bar of 11% and 64% for predicting no change", "least_change_taken_as_resolved": "26%"}, "refractive index": {"bar": "missed, with an error in a change of 4.1% among films, against a bar of 3.5% and 19% for predicting no change", "least_change_taken_as_resolved": "7%"}, "dielectric constant κ": {"bar": "missed, with an error in a change of 37% (45% among films), against a bar of 15% and 90% for predicting no change", "least_change_taken_as_resolved": "57%"}, "Tauc gap": {"bar": "missed, with an error in a change of 23%, against a bar of 9% and 39% for predicting no change", "least_change_taken_as_resolved": "26%"}, "mean bond length": {"bar": "missed, with an error in a change of 2.7% among films, against a bar of 2% and 22% for predicting no change", "least_change_taken_as_resolved": "4%"}, "mean coordination number": {"bar": "missed, with an error in a change of 13% (15% among films), against a bar of 10% and 69% for predicting no change", "least_change_taken_as_resolved": "17%"}}}, "atoms_in_the_cell": {"Bi": 26, "O": 63, "Ti": 12}, "density_g_per_cm3": 7.765, "youngs_modulus_gpa": 68.673, "mean_coordination": 5.5, "mean_bond_length_angstrom": 2.195, "formation_energy_ev_per_atom": -2.037, "bulk_modulus_gpa": 59.623, "shear_modulus_gpa": 26.25, "hse06_gap_between_levels_at_gamma_ev": 3.419, "failures": ["It gave no response to a field. The electrons didn't reach self-consistency."], "structure_from_the_learned_potential": {"cubic_cell_side_angstrom": 11.575, "positions_angstrom": {"Bi": [[7.015, 3.296, 10.423], [4.299, 6.938, 1.623], [7.17, 3.49, 5.705], [0.501, 0.878, 4.897], [7.728, 9.559, 2.342], [5.829, 0.328, 8.987], [3.657, 8.725, 8.408], [6.319, 4.38, 2.419], [0.608, 7.787, 2.559], [0.529, 2.419, 10.946], [3.075, 6.06, 5.253], [10.34, 8.699, 10.749], [9.804, 5.63, 1.2], [3.971, 3.293, 8.132], [6.17, 0.63, 1.279], [3.668, 2.998, 0.371], [3.726, 10.139, 3.068], [6.738, 11.15, 5.363], [9.546, 8.064, 4.884], [6.901, 6.673, 7.297], [3.253, 10.833, 11.344], [6.572, 8.627, 10.785], [1.09, 5.762, 10.44], [10.623, 4.207, 5.912], [9.593, 2.408, 2.452], [0.49, 11.129, 8.726]], "O": [[10.33, 6.937, 3.215], [2.299, 10.201, 9.499], [10.498, 6.901, 6.293], [2.552, 10.675, 4.69], [6.241, 7.211, 2.376], [7.647, 6.747, 4.79], [7.744, 5.295, 9.699], [0.129, 5.58, 8.326], [11.389, 0.461, 2.564], [5.835, 7.586, 8.912], [3.237, 6.412, 9.675], [4.557, 6.167, 3.815], [1.472, 3.533, 0.976], [0.267, 6.504, 0.839], [1.882, 10.115, 1.846], [4.251, 0.473, 2.317], [2.386, 2.994, 10.04], [1.464, 0.618, 0.11], [7.446, 11.444, 3.32], [9.743, 1.05, 9.096], [8.028, 8.755, 6.978], [2.992, 3.057, 3.226], [9.608, 7.109, 8.861], [3.716, 1.076, 7.888], [9.228, 4.224, 7.563], [10.981, 10.77, 10.94], [4.293, 4.894, 1.412], [7.749, 11.422, 7.772], [5.285, 5.225, 8.032], [5.459, 6.857, 11.358], [5.254, 7.254, 6.061], [11.005, 9.259, 1.48], [8.957, 3.865, 4.61], [4.844, 0.627, 5.221], [2.48, 1.592, 5.468], [4.938, 4.128, 10.397], [0.051, 9.151, 4.652], [4.289, 3.549, 5.825], [10.877, 4.079, 2.122], [6.134, 9.247, 4.159], [1.377, 8.052, 7.076], [5.993, 2.468, 8.562], [0.559, 7.71, 9.85], [1.638, 5.456, 3.632], [4.662, 0.849, 10.977], [6.018, 2.796, 3.921], [5.971, 9.813, 1.113], [8.316, 3.905, 1.499], [7.923, 1.599, 5.992], [10.006, 11.103, 6.763], [0.32, 2.839, 4.058], [10.409, 4.86, 10.664], [8.557, 9.924, 9.779], [7.34, 0.863, 10.552], [10.771, 2.065, 6.454], [4.864, 9.662, 10.066], [10.819, 9.377, 8.489], [5.974, 2.861, 0.957], [2.636, 8.04, 4.638], [8.572, 10.799, 0.769], [1.579, 10.804, 6.836], [4.405, 10.189, 7.01], [9.784, 1.648, 0.343]], "Ti": [[4.927, 5.935, 9.724], [9.101, 0.253, 10.926], [1.54, 9.199, 5.587], [1.311, 3.846, 2.865], [6.041, 7.412, 4.335], [3.365, 0.037, 6.438], [11.407, 7.331, 7.915], [4.036, 2.335, 4.554], [0.307, 10.94, 1.279], [9.469, 5.318, 9.1], [9.328, 1.104, 7.305], [8.897, 9.948, 7.954]]}}, "structure_relaxed_by_dft": {"cubic_cell_side_angstrom": 11.448, "positions_angstrom": {"Bi": [[6.925, 3.221, 10.282], [4.084, 6.803, 1.577], [6.929, 3.392, 5.56], [0.474, 0.886, 4.89], [7.709, 9.479, 2.34], [5.702, 0.236, 8.987], [3.725, 8.577, 8.282], [6.259, 4.376, 2.259], [0.615, 7.764, 2.541], [0.294, 2.398, 10.699], [3.093, 5.814, 5.181], [10.285, 8.515, 10.737], [9.644, 5.527, 1.176], [3.814, 3.181, 8.122], [6.172, 0.722, 1.423], [3.483, 2.889, 0.334], [3.849, 9.943, 3.031], [6.685, 11.024, 5.47], [9.5, 8.088, 4.819], [6.923, 6.618, 7.136], [3.161, 10.634, 11.309], [6.51, 8.427, 10.781], [1.154, 5.672, 10.307], [10.442, 4.221, 5.804], [9.431, 2.277, 2.464], [0.568, 10.979, 8.647]], "O": [[10.234, 6.841, 3.222], [2.307, 9.997, 9.444], [10.352, 6.852, 6.244], [2.818, 10.484, 4.744], [6.035, 7.351, 2.276], [7.533, 6.861, 4.648], [7.681, 5.348, 9.753], [0.134, 5.5, 8.26], [11.22, 0.578, 2.666], [5.863, 7.529, 8.794], [3.262, 6.353, 9.324], [4.557, 6.056, 3.702], [1.287, 3.577, 0.812], [0.145, 6.525, 0.743], [1.733, 10.124, 1.891], [4.374, 0.549, 2.694], [2.333, 3.098, 9.793], [1.413, 0.669, 0.101], [7.493, 11.3, 3.402], [9.674, 1.027, 9.046], [7.932, 8.733, 6.88], [2.757, 2.744, 2.938], [9.516, 7.048, 8.797], [3.519, 0.991, 8.03], [9.039, 4.19, 7.527], [10.923, 10.583, 10.787], [4.12, 4.749, 1.422], [7.64, 11.335, 7.769], [5.412, 5.1, 7.87], [5.337, 6.656, 11.231], [5.157, 7.158, 5.991], [10.78, 9.219, 1.541], [8.753, 3.867, 4.519], [4.934, 0.889, 5.448], [2.499, 1.557, 5.413], [4.782, 4.029, 10.151], [0.156, 9.067, 4.547], [4.129, 3.695, 5.241], [10.683, 4.01, 2.19], [5.793, 9.28, 4.149], [1.433, 7.883, 6.954], [5.862, 2.332, 8.443], [0.608, 7.665, 9.725], [1.686, 5.33, 3.476], [4.596, 0.783, 11.023], [6.025, 2.713, 3.646], [5.942, 9.882, 1.13], [8.206, 3.709, 1.287], [7.869, 1.572, 5.905], [9.852, 11.014, 6.644], [0.261, 2.87, 4.125], [10.35, 4.7, 10.573], [8.463, 9.841, 9.76], [7.306, 0.878, 10.536], [10.681, 2.087, 6.46], [4.758, 9.417, 10.092], [10.709, 9.274, 8.319], [5.805, 2.89, 0.79], [2.681, 7.907, 4.465], [8.568, 10.763, 0.868], [1.696, 10.599, 6.795], [4.639, 10.217, 7.037], [9.928, 1.543, 0.369]], "Ti": [[4.947, 5.821, 9.508], [9.019, 0.179, 10.773], [1.667, 9.04, 5.498], [1.194, 3.76, 2.75], [5.879, 7.415, 4.245], [3.427, 0.072, 6.434], [11.316, 7.273, 7.843], [3.933, 2.207, 4.28], [0.229, 10.927, 1.304], [9.35, 5.259, 9.041], [9.229, 1.143, 7.234], [8.819, 9.864, 7.915]]}}, "run_times": ["melt and quench on the learned potential PET-MAD-S 1.6 (with VASP's single points, to correct its pressure), 6 runs (96 to 101 atoms): 4,546 to 8,954 s each on 4 vCPUs (AMD EPYC, Intel Xeon).", "r²SCAN+rVV10 relaxation in VASP, 6 runs (96 to 101 atoms): 1,203 to 2,803 s each on 16 vCPUs (AMD EPYC, Intel Xeon).", "r²SCAN response to a field in VASP, 3 runs (96 to 101 atoms): 1,003 to 2,282 s each on 16 vCPUs (AMD EPYC, Intel Xeon).", "r²SCAN response to a field in VASP (again, by damped steps, as the Born charges had missed their sum rule), 2 runs (96 to 101 atoms): 2,536 to 2,795 s each on 16 vCPUs (AMD EPYC).", "r²SCAN+rVV10 force constants in VASP (101 atoms): 1,622 s on 16 vCPUs (Intel Xeon).", "r²SCAN+rVV10 elastic constants in VASP, 6 runs (96 to 101 atoms): 1,454 to 3,145 s each on 16 vCPUs (AMD EPYC).", "HSE06 levels in VASP, 4 runs (96 to 101 atoms): 270 to 385 s each on 16 vCPUs (AMD EPYC, Intel Xeon).", "r²SCAN optical spectrum in VASP, 4 runs (96 to 101 atoms): 720 to 1,417 s each on 16 vCPUs (AMD EPYC).", "r²SCAN response to a field in VASP, with no result: 6,125 s on 16 vCPUs (Intel Xeon).", "r²SCAN response to a field in VASP (again, by damped steps, as the Born charges had missed their sum rule), with no result: 1,749 s on 16 vCPUs (Intel Xeon)."]}